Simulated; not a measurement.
{"formula": "KAgSn2Br6", "space_group": "P1", "property": "orbital make-up of the electronic states", "method": {"name": "r²SCAN+rVV10, with Löwdin's projections of the states", "program": "our DFT code", "known_error": "In our tests on 61 crystals, our DFT code and VASP agreed within 0.05 eV on a centre and 1 point on a share nine times in ten, but another choice of orbitals often changes a share by 10 to 60% of itself, and typically moves a centre by 0.1 eV, or by 0.3 for an early metal's d and 0.7 for a metal's p."}, "notes": ["Our DFT code projects the states on free atoms' orbitals, made orthogonal by Löwdin's method, and our own script averages over energy, so counts and shares are approximate.", "A shell's centre is the mean energy of the middle 80% of its filled states, over all its element's atoms, and its marks are the means around their 10% and 90% points. Its count includes its share of the bonds, so a formally empty shell has one too.", "Energies are from the valence-band top, and states are counted down to −12 eV, or −17 for K 3p, Sn 5s, Sn 5p and Br 4p. A shell may have gaps between its marks, so its centre is a mean and needn't be a level. Weight in a distant band can pull a mark far out, and the centre too.", "The shares of the highest filled and the lowest empty state are means over any states that are degenerate with them. Those within 0.3 eV can differ, since a flatter band nearby can outweigh that state.", "The rest of the states lies in shells that aren't named, such as most elements' outer s, or in no orbital, as between the atoms. Most metals' empty p shells aren't projected on, so their neighbours' counts and shares take in part of that weight.", "These states are calculated without spin–orbit coupling, which would split Br 4p and Sn 5p.", "The remaining notes are on the crystal's structure and ground state.", "r²SCAN+rVV10 puts Cu's and Ag's filled d levels too high, so such a compound's gap is typically 1 to 2 eV too narrow, and can close.", "With spin–orbit coupling a gap in r²SCAN+rVV10 is usually too narrow, so it needn't be nearer the real one than the gap without."], "caution": "The crystal's structure or ground state is in some doubt; see the notes after the results.", "values": {"filled_shells": {"K 3p": {"electrons_per_atom": 6.0, "centre_eV": -13.0, "lower_mark_eV": -13.0, "upper_mark_eV": -13.0}, "Ag 4d": {"electrons_per_atom": 9.9, "centre_eV": -2.3, "lower_mark_eV": -3.4, "upper_mark_eV": -0.9}, "Sn 5s": {"electrons_per_atom": 1.9, "centre_eV": -5.02, "lower_mark_eV": -7.8, "upper_mark_eV": -0.4}, "Sn 5p": {"electrons_per_atom": 1.5, "centre_eV": null, "lower_mark_eV": null, "upper_mark_eV": -1.0}, "Br 4p": {"electrons_per_atom": 5.4, "centre_eV": -2.26, "lower_mark_eV": -4.0, "upper_mark_eV": -0.8}}, "shares_within_0.3_eV_of_the_valence_band_top_percent": {"Br 4p": 60, "Sn 5s": 25, "Sn 5p": 9, "Ag 4d": 5, "the rest": 1}, "shares_within_0.3_eV_of_the_conduction_band_bottom_percent": {"Sn 5p": 72, "Br 4p": 14, "Sn 5s": 1, "the rest": 13}, "shares_of_the_highest_filled_state_percent": {"Br 4p": 58, "Sn 5s": 30, "Sn 5p": 8, "Ag 4d": 2, "the rest": 1}, "shares_of_the_lowest_empty_state_percent": {"Sn 5p": 75, "Br 4p": 10, "Ag 4d": 1, "the rest": 14}}, "structure": {"cell": {"a": 6.613, "b": 7.854, "c": 6.913, "alpha": 74.48, "beta": 70.36, "gamma": 71.61}, "sites": [["K", "1a", 0, 0, 0], ["Ag", "1a", 0.4326, 0.5016, 0.6067], ["Sn", "1a", 0.2368, 0.2973, 0.2546], ["Sn", "1a", 0.7521, 0.7703, 0.6563], ["Br", "1a", 0.01, 0.4252, 0.7564], ["Br", "1a", 0.1422, 0.8851, 0.5045], ["Br", "1a", 0.3685, 0.599, 0.9887], ["Br", "1a", 0.6092, 0.2123, 0.3832], ["Br", "1a", 0.4803, 0.1009, 0.951], ["Br", "1a", 0.7552, 0.6712, 0.3072]], "relaxed_in": "r²SCAN+rVV10", "starting_structure": "a calculated one from the Alexandria database"}, "ground_state": {"method": "r²SCAN+rVV10", "program": "our DFT code", "energy_above_hull_meV_per_atom": 52, "magnetic_order": "none"}, "notes_on_the_results": {"notes": ["Part of Sn 5p lies far down, among the s bands, which pull its lower mark down to −14.0 eV, and can pull its centre too, which comes out at −3.97 eV, so neither is given as a value.", "The highest energy at which K 3p holds most of the states is −12.89 eV, and the next band begins 5.95 eV above that.", "The remaining notes are on the crystal's structure and ground state.", "The crystal's relaxation moved far from the starting structure."]}, "run_times": {"this_property": ["Our DFT code, r²SCAN+rVV10 single point with density of states (10 atoms, 4×4×4 k-mesh, 648-point k-mesh for the density of states): 74 s on 16 vCPUs (Intel Xeon)."]}}